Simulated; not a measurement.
{"formula": "Ba3SeS2", "space_group": "C2/c", "property": "band gap", "method": {"name": "HSE06, without phonons or spin–orbit coupling, but for the values that name the coupling", "program": "dft", "known_error": "In our tests on 150 semiconductors to which it gave 1 to 4 eV, HSE06 missed the measured gap by 0.3 eV on average, and was up to about 1 eV too narrow in ionic ones."}, "notes": ["In our tests on 16 gaps under 4 eV, HSE06 with the coupling was 0.2 eV narrower than measured on average, and it can be 1 eV narrower in an ionic crystal.", "Coordinates of k are in the reciprocal axes of the conventional cell."], "structure": {"cell": {"a": 7.919, "b": 13.716, "c": 7.914, "beta": 109.45}, "sites": [["Ba", "4c", 0.25, 0.25, 0], ["Ba", "8f", 0.2422, 0.0861, 0.501], ["Se", "4e", 0, 0.582, 0.25], ["S", "4e", 0, 0.251, 0.25], ["S", "4e", 0, 0.9165, 0.25]], "relaxed_in": "r²SCAN+rVV10", "starting_structure": "a calculated one from the Alexandria database"}, "values": {"band_gap_eV": 2.96, "gap_type": "indirect", "valence_top_at": "Γ", "conduction_bottom_at": "zone-boundary point k = (0, 1, 0)", "least_direct_gap_eV": 3.12, "least_direct_gap_at": "zone-boundary point k = (0.5, 0.5, −0.5)", "band_gap_with_spin_orbit_eV": 2.88}, "ground_state": {"method": "r²SCAN+rVV10", "program": "dft", "energy_above_hull_meV_per_atom": 6, "band_gap_eV": 2.39, "magnetic_order": "none"}, "notes_on_the_results": {"notes": ["The gap with spin–orbit coupling is HSE06's, less the 0.08 eV that the coupling takes from the gap in r²SCAN on this structure."]}, "run_times": {"this_property": ["HSE06 single point with band energies (12 atoms, 3×3×3 k-mesh, bands at 6 k-points): 27 s on 16 vCPUs (AMD EPYC).", "r²SCAN single point, 2 runs (12 atoms): 10 s (3×3×3 k-mesh) and 20 s (96 k-points) on 4 vCPUs (AMD EPYC).", "r²SCAN single point with band energies, 2 runs (12 atoms, 3×3×3 k-mesh): 9 s (bands at 45 k-points) and 14 s (bands at 80 k-points) on 16 vCPUs (AMD EPYC).", "r²SCAN single point with band energies (12 atoms, 3×3×3 k-mesh, bands at 11 k-points): 12 s on 4 vCPUs (AMD EPYC).", "r²SCAN+SOC single point with band energies (12 atoms, 3×3×3 k-mesh, with a search for the band edges over many further k-points): 16 s on 16 vCPUs (AMD EPYC).", "Together these used 20 vCPU-minutes.", "Of these, the runs added for a study of the band edges with spin–orbit coupling (methods run: r²SCAN, r²SCAN+SOC) used 13 vCPU-minutes.", "A calculation may also rest on runs that weren't added for it."]}}